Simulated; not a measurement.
{"material": "amorphous Al₃₈K₂₅Ca₂₁Si₁₆ oxide", "nominal_atomic_percent": {"Al": 17.08, "Ca": 9.44, "K": 11.24, "O": 55.06, "Si": 7.19}, "how_its_cells_were_made": "The learned potential PET-MAD-S 1.6 cooled 6 melts of about 99 atoms (starting temperature 3500 to 4200 K) at 78 to 93 K/ps, with its pressure corrected to DFT's, to 45% of their starting temperature, and then to 300 K in a few ps. VASP, in r²SCAN+rVV10 without spin, then relaxed each glass's atoms and volume at 0 K. Springs kept the hot anions from pairing. So fast a quench leaves more disorder than a real glass has, and the composition may really crystallise or unmix.", "cell": "Number 2 of 6. One cell's values scatter about the glass's.", "atoms_in_the_cell": {"Al": 17, "Ca": 10, "K": 11, "O": 55, "Si": 7}, "structure": {"method": "A learned potential's quench, last relaxed in r²SCAN+rVV10 by our DFT code.", "cubic_cell_side_angstrom": 11.36, "positions_angstrom": {"Al": [[11.36, 0.16, 4.64], [4.24, 2.09, 6.32], [8.76, 3.51, 3.78], [10.35, 9.91, 11.2], [4.31, 0.38, 11.18], [9.18, 8.99, 8.47], [1.11, 0.72, 10.0], [5.15, 9.55, 4.76], [10.09, 9.4, 2.87], [2.48, 11.08, 4.92], [6.1, 9.44, 7.7], [3.08, 4.75, 5.38], [10.49, 3.03, 5.46], [0.85, 7.97, 1.23], [7.3, 4.1, 1.89], [3.68, 6.7, 0.89], [1.09, 5.09, 0.45]], "Ca": [[5.82, 1.33, 3.23], [3.28, 7.63, 7.45], [2.63, 10.31, 2.02], [10.5, 5.94, 3.47], [8.82, 7.75, 5.69], [0.66, 7.3, 9.24], [6.76, 3.7, 6.65], [7.36, 3.36, 10.2], [7.09, 6.72, 8.61], [1.4, 2.16, 7.23]], "K": [[9.51, 4.82, 8.11], [7.11, 10.39, 0.16], [9.61, 0.91, 8.7], [2.46, 2.48, 2.07], [2.51, 7.54, 3.9], [10.21, 1.4, 1.72], [8.01, 0.34, 5.72], [6.99, 7.38, 2.22], [9.38, 6.47, 0.05], [3.43, 10.75, 8.3], [3.84, 4.23, 9.33]], "O": [[1.5, 5.43, 4.97], [5.6, 2.27, 5.31], [7.75, 8.97, 7.41], [7.46, 4.84, 0.39], [2.77, 5.33, 0.25], [3.05, 0.84, 6.07], [4.31, 0.5, 1.55], [0.07, 3.96, 6.63], [3.53, 4.1, 3.82], [1.46, 0.41, 3.64], [5.5, 8.34, 8.96], [0.22, 5.06, 10.19], [9.43, 7.29, 8.77], [10.32, 9.76, 7.33], [3.16, 3.5, 6.56], [9.4, 9.83, 1.3], [4.41, 6.14, 2.38], [0.48, 3.4, 0.61], [6.87, 6.43, 6.31], [2.6, 8.05, 1.29], [0.98, 10.45, 5.77], [5.05, 7.45, 0.04], [2.74, 0.76, 10.51], [10.54, 3.5, 3.78], [6.1, 11.02, 8.33], [4.48, 9.99, 10.76], [9.65, 3.14, 10.24], [8.36, 5.04, 3.03], [8.72, 3.22, 5.55], [3.07, 7.84, 9.68], [0.46, 9.05, 2.53], [9.39, 7.95, 3.56], [5.63, 7.86, 4.39], [6.63, 4.68, 8.65], [9.15, 9.94, 9.91], [3.49, 9.9, 4.16], [4.85, 9.28, 6.51], [5.68, 1.27, 10.37], [5.57, 3.69, 2.18], [0.04, 8.47, 11.11], [4.14, 6.16, 5.86], [0.71, 2.41, 9.48], [1.47, 8.89, 7.77], [7.33, 1.97, 8.31], [9.99, 10.83, 3.91], [5.89, 5.2, 4.27], [0.88, 0.06, 8.3], [7.89, 2.52, 2.62], [6.24, 10.72, 4.18], [1.45, 6.09, 7.49], [4.69, 1.89, 8.02], [11.03, 1.43, 5.8], [11.31, 0.03, 11.06], [0.36, 6.27, 1.51], [10.53, 6.28, 5.84]], "Si": [[0.54, 10.1, 7.34], [11.2, 3.44, 10.44], [0.54, 5.54, 6.29], [4.81, 4.76, 3.1], [5.66, 6.5, 5.25], [4.45, 8.44, 10.26], [5.98, 1.2, 8.73]]}}, "density": {"method": "The volume that VASP's r²SCAN+rVV10 gave after the learned potential's quench.", "known_error": "It was 4% from the measured density (root mean square) in 45 oxide glasses and dense films.", "g_per_cm3": 2.68}, "thermal_conductivity": {"method": "Calculated by the harmonic theory of Allen and Feldman, in r²SCAN+rVV10 without spin, by our plane-wave PAW DFT code. That relaxed the cell's atoms again at its volume, to 0.003 eV/Å, and found its force constants by perturbation theory, at 500 eV and Γ. They were interpolated to 4×4×4 wavevectors, with the long-ranged forces of the Born charges. A mode's diffusivity sums its couplings to the others by the heat flux, and we gave that sum's delta function a Gaussian's standard deviation of 1.1 meV, which is four spacings of the lower half of the modes. The modes have Bose–Einstein statistics, and the structure is frozen at every temperature. Anharmonicity, the long free paths of sound waves, any electrons' heat and a film's interfaces are left out.", "known_error": "It usually reads low, and it failed its check on films. For about 55 bulk oxide glasses at room temperature, it gave a median 0.8 of the measured value, and 0.65 to 1.1 for eight in ten. About a quarter of those were measured as diffusivities, which we multiplied by our own heat capacities. For 19 oxide and nitride films the median was 0.8 too, but that range was 0.5 to 1.6, and it predicted the changes between one laboratory's films no better than assuming none. In–Zn and In–Ga–Zn oxides read 0.45 to 0.75, and no oxide of Hf or Zr could be checked. Other temperatures are nearly unchecked, and the cold values can be much lower still, as Si₃N₄'s was at 100 K.", "at_300_k_w_per_m_k": 0.776, "along_x_y_and_z_at_300_k_w_per_m_k": [0.761, 0.802, 0.766], "by_temperature_w_per_m_k": {"100 K": 0.437, "150 K": 0.582, "200 K": 0.673, "250 K": 0.734, "300 K": 0.776, "400 K": 0.83, "500 K": 0.861, "600 K": 0.88}}, "dielectric_response": {"method": "Perturbation theory in r²SCAN+rVV10 by our DFT code, on a shifted 2×2×2 mesh, with the ions' part from the harmonic modes at Γ. One soft mode can dominate that part in a cell.", "known_error": "These weren't themselves checked against measurements. In 356 oxide cells both constants were a median 2% above those of a method in VASP, whose static constant erred by about 25% against measured oxides. That one was 1.6 to 1.8 times too high for five of nine films with much La or Zr, and only 0.4 to 0.6 of the four highest measured constants, those of Nb₂O₅, SrTa₂O₆, LaLuO₃ and a bismuth borate.", "electronic_dielectric_constant": 2.58, "static_dielectric_constant": 8.24, "mean_born_charges_e": {"Al": 2.43, "Ca": 2.3, "K": 1.17, "O": -1.77, "Si": 2.94}}, "run_times": ["r²SCAN+rVV10 relaxation, perturbation theory with a field and Allen–Feldman sums in our DFT code (100 atoms): 480 s on 16 vCPUs (AMD EPYC)."]}